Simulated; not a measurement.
{"formula": "Pb2WF8", "space_group": "P-1", "property": "relaxed structure and formation energy", "method": {"name": "r²SCAN+U+rVV10 (U = 3 eV on W)", "program": "dft", "known_error": "On oxides and halides with a U in our tests, it missed measured formation enthalpies by 0.03 eV per atom and volumes by 2% on average; but in 131 F-rich crystals, r²SCAN+rVV10, mostly without a U, made every volume smaller than the measured one, by 6% on average. Its competing phases and elements may have used any of our builds. Put on one zero, their energies agreed within 0.13 meV per atom in nine of ten, but about one magnetic run in fifty ended in another state."}, "notes": ["DFT took every step of the relaxation. No distortion of lower symmetry was looked for, except any that an order of spins or orbitals brings, so the crystal may be unstable against one.", "The values with spin–orbit coupling rest on a further run, with no atom moved and the spins started along c. All the others leave it out. Without spin–orbit coupling, the formation energy of a compound of Pb or Bi is probably too low.", "The hull is built from a list of measured and predicted phases of these elements, in the same method. Most of those were relaxed by a learned potential and then loosely by DFT, which in a few left the potential's cell as it was.", "The energies of the metals with a U, and of O₂, F₂ and Cl₂, each have a shift that is fitted to measured formation enthalpies.", "In our tests on fluorides of Cr and Co, the method favoured the metal's higher valence by about 0.2 eV per metal atom, which bears on the energy above the hull.", "A label such as F1 counts that element's sites, in the structure's order.", "The formation energy is relative to fcc Pb, W's fitted energy and F₂'s fitted energy.", "Our list of phases has no other structure of this formula, so none was compared.", "Its gap is called direct or indirect in the zone of the magnetic cell, which is twice as large as the crystal's primitive cell and folds its bands.", "The formation energy isn't corrected for spin–orbit coupling.", "The magnetic orders were compared without spin–orbit coupling, which is strong on W, and can change which is lowest.", "r²SCAN+U+rVV10 can choose the wrong magnetic order, or give one to a crystal that really has none."], "caution": "Some of these results are doubtful; see the notes after them.", "values": {"formation_energy_eV_per_atom": -2.659, "energy_above_hull_meV_per_atom": 0, "band_gap_eV": 2.48, "gap_is_direct": true, "least_direct_gap_eV": 2.48, "density_g_per_cm3": 7.94, "volume_Å3_per_atom": 14.27, "magnetic_order": "antiferromagnetic", "kind_of_order_is_decided_in_this_method": false, "net_moment_μB_per_formula_unit": 0.0, "band_gap_with_spin_orbit_eV": 2.35, "dimensions_of_bonding": 2, "is_polar": false, "nearest_neighbours_Å": {"W–F": 1.94, "Pb–F": 2.29}, "neighbours": {"Pb": "8 F at 2.29 to 2.90 Å [1 more F at 3.24 Å]", "W": "6 F (2 at 1.94, 2 at 1.96 and 2 at 2.04 Å) [WF₆ octahedron, angles 83 to 97°]", "F1": "1 W at 2.04 Å and 2 Pb at 2.58 and 2.81 Å", "F2": "1 W at 1.94 Å and 1 Pb at 2.50 Å (W–F–Pb 142°)", "F3": "3 Pb (1 at 2.29, 1 at 2.37 and 1 at 2.64 Å)", "F4": "1 W at 1.96 Å and 2 Pb at 2.61 and 2.90 Å"}, "shortest_distances_of_other_pairs_Å": {"Pb–Pb": 3.8}, "lowest_mixture_of_other_formulas": [{"formula": "PbF2", "space_group": "Pnma", "share_of_atoms": 0.545, "formation_energy_eV_per_atom": -2.572, "structure_is_from": "the Materials Project"}, {"formula": "WF3", "space_group": "R-3c", "share_of_atoms": 0.242, "formation_energy_eV_per_atom": -2.501, "structure_is_from": "our own calculations"}, {"formula": "WF6", "space_group": "Pnma", "share_of_atoms": 0.212, "formation_energy_eV_per_atom": -2.804, "structure_is_from": "the Materials Project"}], "energy_above_that_mixture_meV_per_atom": -55}, "structure": {"cell": {"a": 4.674, "b": 5.149, "c": 7.247, "alpha": 108.79, "beta": 105.21, "gamma": 94.09}, "sites": [["Pb", "2i", 0.3244, 0.3305, 0.6507], ["W", "1a", 0, 0, 0], ["F", "2i", 0.2327, -0.0011, 0.2801], ["F", "2i", 0.2589, 0.8063, 0.852], ["F", "2i", 0.2411, 0.5991, 0.4498], ["F", "2i", 0.2288, 0.3562, 0.0358]], "relaxed_in": "r²SCAN+U+rVV10 (U = 3 eV on W)", "before_relaxation": {"source": "a calculated one from the Alexandria database", "space_group": "P-1", "cell": {"a": 4.892, "b": 6.548, "c": 6.98, "alpha": 111.89, "beta": 91.42, "gamma": 108.36}, "sites": [["Pb", "2i", 0.2234, 0.3881, 0.6586], ["W", "1a", 0, 0, 0], ["F", "2i", 0.1183, 0.0451, 0.306], ["F", "2i", 0.2402, 0.8022, 0.8812], ["F", "2i", 0.2875, 0.5851, 0.4324], ["F", "2i", 0.3047, 0.292, 0.0079]]}}, "notes_on_the_results": {"notes": ["The lowest orders that were compared lie within 1 meV per magnetic atom of each other, so in this method the crystal would order only below about 10 K, if at all, unless other pairs of spins couple more strongly.", "The crystal's relaxation moved far from the starting structure.", "Through its 8 F, Pb shares edges with 4 Pb, and corners with 2 Pb and 5 W. Through its 6 F, W shares corners with 10 Pb.", "The strongest bonds, judged by their lengths, form layers, and the shortest contact between those is F–F at 2.71 Å.", "The magnetic order is undecided, since the lowest states are too close to rank with confidence.", "The gap depends on the order: in r²SCAN+U+rVV10 and on the same k-points, another state, with a net moment of 2.0 μB per formula unit, has a gap that is 0.18 eV narrower.", "Occupations of the d shells' natural orbitals, out of 1 for each spin, with U = 3 eV on W: W, majority 0.99, 0.98, 0.29, 0.26, 0.20 and minority 0.27, 0.25, 0.17, 0.13, 0.12.", "The electrons with a U may settle in several states, and this is the lowest that a search found in this cell.", "The gap in r²SCAN+U+rVV10 may be too narrow, but a U on Mo or W can also open a gap in a crystal that is really a metal."]}, "run_times": {"relaxation_and_ground_state": ["The learned potential PET-MAD, first guess at the structure, which DFT may not use (11 atoms): 12 s on 4 vCPUs (Intel Xeon).", "r²SCAN+U+rVV10 single point, 42 runs (spin-polarised): from 4 s (22 atoms, 3×3×3 k-mesh, light settings) to 19 s (22 atoms, 80 k-points, light settings) on 16 vCPUs, summing to 6.0 min.", "r²SCAN+U+rVV10 single point, 2 runs (11 atoms, 72 k-points, light settings): 17 to 18 s each on 4 vCPUs (Intel Xeon).", "r²SCAN+U+rVV10 search for the lowest filling of the orbitals, 4 runs (spin-polarised, light settings): from 44 s (22 atoms, 8 k-points) to 3.6 min (11 atoms, 12 k-points) on 4 vCPUs (Intel Xeon), summing to 7.1 min.", "r²SCAN+U+rVV10 relaxation, 15 runs: from 8 s (11 atoms, 72 k-points, spin-polarised, 2 steps) to 45 s (22 atoms, 140 k-points, spin-polarised, 2 steps) on 16 vCPUs, summing to 5.6 min.", "r²SCAN+U+rVV10 single point with band energies, 3 runs (22 atoms, spin-polarised): from 16 s (3×3×3 k-mesh, bands at 14 k-points) to 63 s (140 k-points, bands at 82 k-points) on 16 vCPUs, summing to 1.8 min.", "r²SCAN+U+rVV10+SOC single point with band energies, 2 runs (22 atoms, 3×3×3 k-mesh): 58 s (bands at 14 k-points) and 85 s (with a search for the band edges over many further k-points) on 16 vCPUs (Intel Xeon).", "Together these used 4.7 vCPU-hours."]}}